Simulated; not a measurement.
{"property": "core-level binding energies and their shifts (XPS)", "surface": "α-cristobalite SiO₂(101) with 4.9 single silanols per nm²", "species": "What this step leaves on the surface.", "step": "Oxidant's insertion, on α-cristobalite SiO₂(101) with 4.9 single silanols per nm²: first SnMe(NMe₂)₃ binds at O–H and loses NMe₂ as HNMe₂; and in this step O₃ enters the grafted atom's bond to Me", "equation": "O–SnMe(NMe₂)₂* + O₃ → O–Sn(NMe₂)₂(OOOMe)*", "notation": "A star marks what is bound to the surface. The atoms before a grafted atom count the surface's hydrogens that its ligands have taken, and it may be bonded to more. Me is methyl and NMe₂ is dimethylamido.", "molecules": ["SnMe(NMe₂)₃, tris(dimethylamido)(methyl)tin", "O₃, ozone"], "structure_from": "r²SCAN+rVV10 in our DFT code relaxed it, after a search with a learned potential. In that functional the step's energy is -2.48 eV, where a negative one is downhill. That doesn't show that the step occurs, and the product may have lower forms.", "series": ["Core levels after a step on α-cristobalite SiO₂(101) with 4.9 single silanols per nm²: first MMe(NMe₂)₃ binds at O–H and loses NMe₂ as HNMe₂; and in this step O₃ enters the grafted atom's bond to Me, changing the central atom M"], "slab": "The slab was cut from the bulk crystal, with two sheets of tetrahedra. Its lowest layers are held at the bulk's places, and their cut bonds are capped with H. Its top was annealed with the learned potential PET-MAD-S 1.6, and r²SCAN+rVV10 then chose among several forms. Here its cell has 67 O, 32 Si, 30 H, Sn, 5 C and 2 N in all, on 1.63 nm², which makes 0.61 of the added species per nm².", "definition": "A binding energy is the energy that takes one electron out of that atom's core shell, with the other electrons relaxed and the nuclei held, as in the main line of an X-ray photoelectron spectrum (XPS). It counts from the clean face's vacuum level, with the substrate's own lines held where they are on the clean face, as spectra are aligned in practice. A measured spectrum counts from the sample's Fermi level, and so lies several eV lower, so it's the distances between the lines here, the substrate's included, that compare with one. A shift is this line less the other, so that a positive one is a higher binding energy. Its initial-state part is the change in the depth of the shell's Kohn–Sham level without a hole, and its final-state part is the rest, which is negative where the hole is better screened. Satellites, multiplets and vibrations are left out.", "method": "Plane-wave PAW DFT in VASP 6.6.1, in r²SCAN, HSE06 and PBEsol, all on that one structure, with a cutoff of 450 eV, real-space projectors, Gaussian smearing of 0.05 eV, the Γ point, and the Coulomb kernel cut off across the vacuum. The PAW files are O, Si_GW, H, Sn_d, C and N_GW. Each energy is the difference of two self-consistent total energies, with and without the hole (ΔSCF). The hole is spherical and has no spin, and the rest of the core is frozen. The runs have no spin. The electron leaves the slab. Our own classical correction turns the thin slab, with a hole in every cell, into a thick solid with one hole. It treats the hole as a charge in a layered dielectric (after Komsa and Pasquarello, Phys. Rev. Lett. 110, 095505, 2013), whose permittivity is the slab's own answer to a field in r²SCAN. With a hole the bands' fillings are held, with few or no empty bands, so VASP's warnings of too few bands and of their order are expected. The energy is minimised until a step gains under 3 meV, or for at most 16 steps (twice, if those still gain over 30), in PBEsol from the ground state's orbitals, and then in each other functional from the last one's. That aims at the state which grows out of the ground state, though where the hole pulls an empty level down, electrons can drift into it. Charges are Bader's, from critic2, and count the hole's own. They're only a rough guide to a shift, since a hole makes its atom's basin swell, and the border between two atoms of one element moves easily. So a species' gain of Bader electrons overstates what the hole draws from the slab, most of all where its atom is bonded to the surface. A bond here is a distance within about 0.4 Å of the sum of two covalent radii.", "scale": "The calculation gives only differences, so each functional is made to match one measured line of each element, which no shift depends on: Sn 3d5/2 at 484.9 eV from the Fermi level in white tin (as given by the X-Ray Data Booklet), with HSE06 made to match r²SCAN on SnMe4 gas instead; O 1s at 539.9 eV in H2O gas (as given by Ozaki et al., 2016); N 1s at 405.52 eV in NH3 gas (as given by Jana and Herbert, 2023); C 1s at 290.84 eV in CH4 gas (as given by Wang and Chong, 2025); Si 2p3/2 at 107.1 eV in SiH4 gas (our estimate from the 107.3 eV that Ozaki et al., 2016 give for Si 2p, which we take for the doublet's centre). ", "known_errors": "Our lab check was on OH, water and small molecules on oxides, half of them on TiO₂. r²SCAN missed 14 measured shifts between two lines of one element in one sample by 0.30 eV on average, or 11% of their mean size (HSE06 by 0.31 eV and PBEsol by 0.29 eV), and by 1.1 at most, and had the right sign in 14 of the 14 of 0.2 eV or more. It missed 4 distances between lines of unlike elements by 0.34 eV on average, or 0.16% (HSE06 by 0.26 eV and PBEsol by 0.53 eV), and by 0.5 at most. That met our own marks. It had no case like this one, with such a species on this sort of substrate, so these values' errors may be larger. The scale of Sn is set in a metallic crystal, and carries over to other materials less well. On such scales r²SCAN's binding energies of gases were off from measurements by -0.1 to +0.1 eV for Sn, -1.2 to -0.3 eV for Ti, -1.1 to -0.3 eV for Cr, +0.3 to +0.4 eV for Fe and +0.2 to +0.9 eV for Co (at most 0.3%), and no other element was tested. A distance between such a line and another element's has that error too, and shifts between like compounds should be surer. On the molecules by which we chose the PAW files, r²SCAN's shifts differed on average from those of all-electron PySCF, whose whole core relaxes, by 0.03 eV for Sn (1%; 5 molecules; 0.17 eV in the final-state part alone), 0.03 eV for O (2%; 8 molecules; 0.05 eV in the final-state part alone), 0.04 eV for N (1%; 8 molecules; 0.02 eV in the final-state part alone), 0.05 eV for C (1%; 10 molecules; 0.03 eV in the final-state part alone) and 0.18 eV for Si (7%; 6 molecules; 0.11 eV in the final-state part alone). In tests on a few insulators and semiconductors, a line moved by 0.03 eV on average and 0.16 at most with the holes twice as far apart, at the same coverage (21 holes, in PBEsol); by 0.03 eV on average and 0.10 at most with a thicker slab (9 holes, in PBEsol); by 0.01 eV on average and 0.08 at most with a finer k-mesh (15 holes, in PBEsol); by 0.03 eV on average and 0.13 at most with a cutoff of 600 eV and exact projectors (9 holes, in r²SCAN). Between our thin slabs of one compound, the distance of the substrate's own lines from each other varies by up to about 0.4 eV (0.7 in SrTiO₃). No shift of a surface species from a free molecule was checked against measurements, and such a one also has the error of the face's vacuum level. The lines are for this coverage, and include the field of the species in the other cells. In three PBEsol tests outside metals, a quarter of the coverage moved a line by 0.14 to 0.37 eV, or 14 to 27% of the species' change to the vacuum level. A line also depends on its structure: bonds 0.02 Å shorter moved one molecule's Hf 4f by 0.22 eV.", "substrate": {"about": "Its own lines are of a hole on one atom near the clean slab's middle, which is only 4 Å under its outermost atoms, moved by their initial-state shifts to the mean of that element's atoms there.", "binding_energy_eV": {"Si 2p3/2": {"r²SCAN": 108.64, "HSE06": 108.69, "PBEsol": 108.4}, "O 1s": {"r²SCAN": 537.97, "HSE06": 537.95, "PBEsol": 537.94}}, "electronic_permittivity_in_the_slab's_middle_in_r²SCAN": 2.2, "change_of_the_vacuum_level_from_the_clean_face's_in_r²SCAN_eV": -0.58}, "lines": [{"line": "Sn 3d5/2", "atom": "Sn1", "which_is": "Sn in C5H15N2O3Sn, bonded to O and 2 N, and to O of the surface", "atoms_like_it_with_itself": 1, "bond_lengths_ang": {"O": [2.03], "N": [2.04, 2.06], "surface O": [1.95]}, "height_over_the_clean_face's_outermost_heavy_atom_ang": 1.6, "binding_energy_eV": {"r²SCAN": 493.02, "HSE06": 493.2, "PBEsol": 492.77}, "shifts": [{"from": "free SnMe(NMe2)3's Sn bonded to 3 N and C", "eV": {"r²SCAN": 1.55, "HSE06": 1.65, "PBEsol": 1.43}, "initial-state_part_in_r²SCAN_eV": 2.03, "final-state_part_in_r²SCAN_eV": -0.48}], "in_r²SCAN": {"bader_charge_without_and_with_the_hole_e": [2.23, 2.45], "species'_gain_of_bader_electrons_with_the_hole": 0.19, "correction_for_the_hole's_images_already_included_eV": 2.22}}, {"line": "O 1s", "atom": "O2", "which_is": "O in C5H15N2O3Sn, bonded to C and O", "atoms_like_it_with_itself": 1, "bond_lengths_ang": {"C": [1.43], "O": [1.43]}, "height_over_the_clean_face's_outermost_heavy_atom_ang": 1.7, "binding_energy_eV": {"r²SCAN": 539.68, "HSE06": 539.78, "PBEsol": 539.72}, "shifts": [{"from": "the substrate's own line", "eV": {"r²SCAN": 1.71, "HSE06": 1.83, "PBEsol": 1.77}, "initial-state_part_in_r²SCAN_eV": 2.25, "final-state_part_in_r²SCAN_eV": -0.54}, {"from": "free O3's O bonded to O", "eV": {"r²SCAN": -2.07, "HSE06": -1.97, "PBEsol": -2.06}, "initial-state_part_in_r²SCAN_eV": -0.33, "final-state_part_in_r²SCAN_eV": -1.74}], "in_r²SCAN": {"bader_charge_without_and_with_the_hole_e": [-0.6, -0.35], "species'_gain_of_bader_electrons_with_the_hole": 0.1, "correction_for_the_hole's_images_already_included_eV": 2.24}}, {"line": "N 1s", "atom": "N3", "which_is": "N in C5H15N2O3Sn, bonded to 2 C and Sn", "atoms_like_it_with_itself": 2, "bond_lengths_ang": {"C": [1.47, 1.47], "Sn": [2.06]}, "hydrogen_bonds": ["accepted from O, 1.64 Å from the H"], "height_over_the_clean_face's_outermost_heavy_atom_ang": 1.9, "binding_energy_eV": {"r²SCAN": 404.56, "HSE06": 404.68, "PBEsol": 404.71}, "shifts": [{"from": "free SnMe(NMe2)3's N bonded to 2 C and Sn", "eV": {"r²SCAN": 1.32, "HSE06": 1.38, "PBEsol": 1.3}, "initial-state_part_in_r²SCAN_eV": 1.95, "final-state_part_in_r²SCAN_eV": -0.63}], "in_r²SCAN": {"bader_charge_without_and_with_the_hole_e": [-1.26, -1.18], "species'_gain_of_bader_electrons_with_the_hole": 0.15, "correction_for_the_hole's_images_already_included_eV": 2.25}}, {"line": "C 1s", "atom": "C4", "which_is": "C in C5H15N2O3Sn, bonded to 3 H and O", "atoms_like_it_with_itself": 1, "bond_lengths_ang": {"H": [1.09, 1.09, 1.09], "O": [1.43]}, "height_over_the_clean_face's_outermost_heavy_atom_ang": 1.1, "binding_energy_eV": {"r²SCAN": 291.96, "HSE06": 292.02, "PBEsol": 291.85}, "shifts": [{"from": "free SnMe(NMe2)3's C bonded to 3 H and Sn", "eV": {"r²SCAN": 2.03, "HSE06": 2.03, "PBEsol": 1.86}, "initial-state_part_in_r²SCAN_eV": 1.87, "final-state_part_in_r²SCAN_eV": 0.16}], "in_r²SCAN": {"bader_charge_without_and_with_the_hole_e": [0.45, -0.62], "species'_gain_of_bader_electrons_with_the_hole": 0.06, "correction_for_the_hole's_images_already_included_eV": 2.19}}, {"line": "O 1s", "atom": "O5", "which_is": "O in C5H15N2O3Sn, bonded to O and Sn", "atoms_like_it_with_itself": 1, "bond_lengths_ang": {"O": [1.44], "Sn": [2.03]}, "height_over_the_clean_face's_outermost_heavy_atom_ang": 2.8, "doubt": "Its energy was slow to settle, probably as electrons drifted into a level that the hole pulls down. So every functional's value may include some or all of that transfer, and a measured line may be split, or lie higher. ", "binding_energy_eV": {"r²SCAN": 538.24, "HSE06": 538.37, "PBEsol": 538.25}, "shifts": [{"from": "the substrate's own line", "eV": {"r²SCAN": 0.26, "HSE06": 0.42, "PBEsol": 0.31}, "initial-state_part_in_r²SCAN_eV": 1.31, "final-state_part_in_r²SCAN_eV": -1.05}, {"from": "free O3's O bonded to O", "eV": {"r²SCAN": -3.51, "HSE06": -3.38, "PBEsol": -3.53}, "initial-state_part_in_r²SCAN_eV": -1.27, "final-state_part_in_r²SCAN_eV": -2.24}], "in_r²SCAN": {"bader_charge_without_and_with_the_hole_e": [-0.59, -0.33], "species'_gain_of_bader_electrons_with_the_hole": 0.12, "correction_for_the_hole's_images_already_included_eV": 2.27}}, {"line": "O 1s", "atom": "O6", "which_is": "O in C5H15N2O3Sn, bonded to 2 O", "atoms_like_it_with_itself": 1, "bond_lengths_ang": {"O": [1.43, 1.44]}, "height_over_the_clean_face's_outermost_heavy_atom_ang": 3.0, "doubt": "Its energy was slow to settle, probably as electrons drifted into a level that the hole pulls down. So every functional's value may include some or all of that transfer, and a measured line may be split, or lie higher. ", "binding_energy_eV": {"r²SCAN": 540.61, "HSE06": 540.76, "PBEsol": 540.67}, "shifts": [{"from": "the substrate's own line", "eV": {"r²SCAN": 2.64, "HSE06": 2.81, "PBEsol": 2.73}, "initial-state_part_in_r²SCAN_eV": 3.21, "final-state_part_in_r²SCAN_eV": -0.57}, {"from": "free O3's O bonded to 2 O", "eV": {"r²SCAN": -6.69, "HSE06": -6.76, "PBEsol": -6.58}, "initial-state_part_in_r²SCAN_eV": -4.39, "final-state_part_in_r²SCAN_eV": -2.3}], "in_r²SCAN": {"bader_charge_without_and_with_the_hole_e": [-0.07, 0.02], "species'_gain_of_bader_electrons_with_the_hole": 0.11, "correction_for_the_hole's_images_already_included_eV": 2.26}}, {"line": "C 1s", "atom": "C7", "which_is": "C in C5H15N2O3Sn, bonded to 3 H and N", "atoms_like_it_with_itself": 4, "bond_lengths_ang": {"H": [1.09, 1.1, 1.1], "N": [1.47]}, "height_over_the_clean_face's_outermost_heavy_atom_ang": 1.9, "binding_energy_eV": {"r²SCAN": 291.41, "HSE06": 291.46, "PBEsol": 291.36}, "shifts": [{"from": "free SnMe(NMe2)3's C bonded to 3 H and N", "eV": {"r²SCAN": 0.53, "HSE06": 0.57, "PBEsol": 0.5}, "initial-state_part_in_r²SCAN_eV": 1.12, "final-state_part_in_r²SCAN_eV": -0.59}], "in_r²SCAN": {"bader_charge_without_and_with_the_hole_e": [0.35, -0.78], "species'_gain_of_bader_electrons_with_the_hole": 0.1, "range_of_the_like_atoms'_initial-state_shifts_from_this_one_eV": [-0.3, 0.17], "correction_for_the_hole's_images_already_included_eV": 2.25}}, {"line": "O 1s", "atom": "O8", "which_is": "surface O bonded to Si, and to Sn of the species", "atoms_like_it_with_itself": 1, "bond_lengths_ang": {"Si": [1.6], "species Sn": [1.95]}, "height_over_the_clean_face's_outermost_heavy_atom_ang": -0.3, "binding_energy_eV": {"r²SCAN": 537.12, "HSE06": 537.11, "PBEsol": 537.11}, "shifts": [{"from": "the substrate's own line", "eV": {"r²SCAN": -0.85, "HSE06": -0.84, "PBEsol": -0.83}, "initial-state_part_in_r²SCAN_eV": -0.21, "final-state_part_in_r²SCAN_eV": -0.64}], "in_r²SCAN": {"bader_charge_without_and_with_the_hole_e": [-1.47, -0.84], "correction_for_the_hole's_images_already_included_eV": 2.1}}], "agreement_of_the_functionals": {"shifts_whose_sign_they_agree_on": 11, "shifts_whose_sign_they_disagree_on": 0, "their_mean_span": "0.13 eV, or 6% of the shifts' mean size"}, "clean_face's_top_atoms'_binding_energies_in_r²SCAN_eV": ["O bonded to H and Si, 0.3 Å deep: 538.52", "O bonded to 2 Si, 1.3 Å deep: 538.13", "O bonded to 2 Si, 1.9 Å deep: 538.04", "O bonded to 2 Si, 2.9 Å deep: 537.98"], "structure": {"about": "In Å, with z along the outward normal. The atoms with lines are numbered, and the rest of the species and the slab's nearest atoms follow.", "cell_ang": [[12.857, 0.0, 0.0], [-2.052, 12.692, 0.0], [0.0, 0.0, 23.0]], "atoms": ["Sn1 0.00 0.00 0.00", "O2 -1.59 -2.25 0.16", "N3 0.27 2.02 0.31", "C4 -2.87 -2.20 -0.49", "O5 -1.61 -0.22 1.22", "O6 -1.70 -1.64 1.45", "C7 1.63 2.57 0.36", "O8 -0.57 -0.05 -1.86", "H -3.20 -1.16 -0.58", "H -3.59 -2.80 0.06", "H -2.69 -2.62 -1.48", "C 2.45 -0.89 1.37", "N 1.61 -1.23 0.21", "C 1.32 -2.67 0.19", "H 3.40 -1.43 1.28", "H 2.68 0.18 1.36", "H 1.99 -1.16 2.33", "H 0.76 -2.94 -0.70", "H 0.76 -3.00 1.08", "H 2.27 -3.21 0.16", "C -0.55 2.57 1.39", "H 2.28 2.08 -0.37", "H 1.58 3.64 0.12", "H 2.09 2.46 1.35", "H -1.58 2.21 1.32", "H -0.17 2.31 2.39", "H -0.56 3.66 1.30", "Si -0.61 -0.74 -3.31", "H -0.40 2.83 -0.94", "H 2.68 -0.46 -1.12", "O 3.27 0.26 -1.44", "O 3.47 -3.27 -1.88", "O -0.02 0.30 -4.40", "O -0.93 3.48 -1.51", "O -2.12 -1.19 -3.70", "O 0.25 -2.12 -3.35", "O -4.61 -1.30 -2.89", "H 4.39 -3.09 -1.64", "O -3.47 -4.61 -3.32", "O 1.95 1.69 -3.27", "O -0.88 -4.48 -2.87", "Si 3.32 0.89 -2.92", "O 6.70 -3.06 -1.56", "H 6.89 -4.01 -1.53", "Si 0.17 -3.67 -3.80", "O 1.64 -4.27 -3.54", "Si -2.15 -5.48 -2.97", "Si -3.57 -0.53 -3.86", "Si 0.79 1.71 -4.39", "O 0.83 5.06 -2.86", "H -2.98 3.16 -1.62"]}, "run_times": ["the ground state of a slab in VASP, in PBEsol and then r²SCAN and then HSE06, with its answer to a field (137 atoms): 1,528 s on 16 vCPUs (Intel Xeon).", "a core hole of a slab in VASP, in PBEsol and then r²SCAN and then HSE06, 8 runs (137 atoms): 873 to 1,185 s each on 16 vCPUs (AMD EPYC, Intel Xeon)."]}